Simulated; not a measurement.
{"material": "monolayer SnO on ZrSiTe", "family": "contacts to monolayer semiconductors", "design": {"channel": "SnO", "contact": "ZrSiTe", "face": null}, "system": "monolayer SnO on ZrSiTe", "channel": "SnO", "contact": "ZrSiTe", "contact_structure": "ZrSiS type", "contact_face": "(001)", "method": "One unstrained sheet on a slab of the contact, relaxed in r²SCAN+rVV10 by our DFT code, with 0.1 eV of Gaussian smearing, from a structure that the learned potential PET-MAD had chosen and relaxed. The free sheet's HSE06 band edges, with spin–orbit shifts from r²SCAN in VASP, are placed by the electrostatic potential at the sheet's innermost atoms. The values are the cells' weighted mean.", "check_against_measurements": {"summary": "Against published spectra of 18 monolayers on clean conductors (such as those of Bruix et al.), hole barriers were 0.20 eV off (root mean square, and 0.64 at worst), and the change from one channel to another 0.13 eV off, while three monolayer transistors' electron barriers (Xing et al. and Liu et al.) were 0.16 to 0.63 eV under the calculated ones. The change from one contact to another is much less sure: in those spectra it was 0.23 eV off, no better than predicting no change (0.20), and in devices, mostly of thicker flakes that were calculated as one sheet, it was 0.34 eV off against 0.42, a gain that rests on one laboratory's series, with only 5 of 14 large calculated changes measured at half their size or more. One more measured contact gave no result, as its relaxation didn't settle. A later comparison, with one spectrum each of MoSSe, WSSe, PtTe₂, phosphorene, arsenene and PbI₂ (such as that of Sakano et al.), was worse: their hole barriers were 0.38 eV off (0.73 for phosphorene), and a change of channel 0.41 eV, against 0.73 for predicting none. Beyond those, only the dichalcogenides of Mo and W, PtSe₂, InSe and GaSe were compared. The other properties, the metallic compounds and most of the other contacts weren't.", "properties": {"electron barrier": {"bar": "missed, with an error of 0.23 eV in a change of contact in spectra, against 0.20 for predicting no change, though it met the bar in devices and, over all the spectra, for a change of channel", "least_change_taken_as_resolved": "0.45 eV"}, "hole barrier": {"bar": "missed, with an error of 0.23 eV in a change of contact in spectra, against 0.20 for predicting no change, though it met the bar in devices and, over all the spectra, for a change of channel", "least_change_taken_as_resolved": "0.45 eV"}}, "failed": {"a barrier's change between two contacts, against spectra": "an error in a change of 0.23 eV, against a bar of 0.40 and 0.20 for predicting no change, though it beat that against devices"}}, "limits": "This is an ideal, clean and static contact to an undoped sheet, unlike a metal that is evaporated straight onto one. The free sheet's edges are moved rigidly, which leaves out the contact's screening of the gap and the mixing of their states. Barriers read from transistors can be far lower. Only pure Fe, Co and Ni have spin, and no charge density wave is looked for, though a contact's free top layer can relax into one. The sheet can shift one thin slab's work function by up to about 0.3 eV.", "caution": "Some of these results are doubtful; see the notes after them.", "definitions": "The electron barrier is the sheet's conduction edge less the Fermi level, and the hole barrier the Fermi level less its valence edge. The spacing is between the two facing planes of atoms. The work of separation parts the two without letting either relax.", "free_sheet": {"structure": "litharge type", "lattice_A": [3.755, 3.755], "ionisation_energy_eV": 6.131, "electron_affinity_eV": 2.143}, "values": {"electron_barrier_eV": 2.054, "hole_barrier_eV": 1.935, "work_function_of_slab_underside_eV": 4.858, "vacuum_level_change_on_adding_sheet_eV": -0.598, "rigid_work_of_separation_J_per_m2": 0.397, "spacing_between_outer_planes_A": 2.807}, "cells": [{"contact_thickness": "1 layer", "contact_strains": [0.019, 0.019], "area_A2": 14.1, "weight": 0.637, "values": {"electron_barrier_eV": 1.765, "hole_barrier_eV": 2.224, "work_function_of_slab_underside_eV": 4.886, "vacuum_level_change_on_adding_sheet_eV": -0.897, "rigid_work_of_separation_J_per_m2": 0.495, "spacing_between_outer_planes_A": 2.244}, "largest_force_eV_per_A": 0.013, "structure_from_learned_potential": {"cell_A": [[3.755, 0.0, 0.0], [0.0, 3.755, 0.0], [0.0, 0.0, 25.316]], "symbols": ["Sn", "Sn", "O", "O", "Te", "Zr", "Si", "Si", "Zr", "Te"], "positions_A": [[3.755, 3.75, 18.316], [5.632, 5.627, 15.981], [3.755, 5.628, 17.138], [5.631, 3.751, 17.139], [0.002, -0.0, 13.801], [1.879, 1.876, 12.572], [0.001, 1.879, 10.458], [1.876, -0.0, 10.459], [0.0, 0.0, 8.35], [1.877, 1.877, 7.0]]}, "structure_after_dft": {"cell_A": [[3.755, 0.0, 0.0], [0.0, 3.755, 0.0], [0.0, 0.0, 25.316]], "symbols": ["Sn", "Sn", "O", "O", "Te", "Zr", "Si", "Si", "Zr", "Te"], "positions_A": [[3.757, 3.758, 18.336], [5.634, 5.635, 16.012], [3.757, 5.636, 17.169], [5.635, 3.758, 17.169], [0.001, 0.002, 13.767], [1.878, 1.879, 12.532], [0.0, 1.877, 10.412], [1.878, 0.001, 10.412], [0.0, 0.0, 8.305], [1.877, 1.877, 6.965]]}}, {"contact_thickness": "1 layer", "contact_strains": [-0.0333, -0.0333], "area_A2": 126.89, "weight": 0.363, "values": {"electron_barrier_eV": 2.56, "hole_barrier_eV": 1.428, "work_function_of_slab_underside_eV": 4.808, "vacuum_level_change_on_adding_sheet_eV": -0.073, "rigid_work_of_separation_J_per_m2": 0.227, "spacing_between_outer_planes_A": 3.793}, "largest_force_eV_per_A": 0.01, "structure_from_learned_potential": {"cell_A": [[11.265, 0.0, 0.0], [0.0, 11.265, 0.0], [0.0, 0.0, 27.36]], "symbols": ["Sn", "Sn", "O", "O", "Sn", "Sn", "O", "O", "Sn", "Sn", "O", "O", "Sn", "Sn", "O", "O", "Sn", "Sn", "O", "O", "Sn", "Sn", "O", "O", "Sn", "Sn", "O", "O", "Sn", "Sn", "O", "O", "Sn", "Sn", "O", "O", "Te", "Te", "Te", "Te", "Te", "Te", "Te", "Te", "Te", "Te", "Zr", "Zr", "Zr", "Zr", "Zr", "Zr", "Zr", "Zr", "Zr", "Zr", "Si", "Si", "Si", "Si", "Si", "Si", "Si", "Si", "Si", "Si", "Si", "Si", "Si", "Si", "Si", "Si", "Si", "Si", "Si", "Si", "Zr", "Zr", "Zr", "Zr", "Zr", "Zr", "Zr", "Zr", "Zr", "Zr", "Te", "Te", "Te", "Te", "Te", "Te", "Te", "Te", "Te", "Te"], "positions_A": [[9.753, 6.088, 20.311], [11.633, 7.995, 18.002], [9.753, 7.985, 19.17], [11.642, 6.1, 19.16], [9.752, 9.86, 20.35], [11.665, 11.746, 18.025], [9.766, 11.745, 19.181], [11.647, 9.866, 19.208], [9.753, 13.635, 20.329], [11.658, 15.486, 17.971], [9.766, 15.485, 19.119], [11.657, 13.624, 19.198], [13.528, 6.091, 20.331], [15.398, 7.964, 17.984], [13.519, 7.978, 19.168], [15.405, 6.093, 19.16], [13.539, 9.846, 20.36], [15.416, 11.718, 17.995], [13.545, 11.734, 19.201], [15.411, 9.841, 19.174], [13.55, 13.63, 20.346], [15.404, 15.484, 17.948], [13.533, 15.493, 19.146], [15.41, 13.619, 19.146], [17.3, 6.083, 20.304], [19.154, 7.99, 17.956], [17.288, 7.973, 19.155], [19.164, 6.096, 19.104], [17.295, 9.849, 20.334], [19.171, 11.74, 17.968], [17.29, 11.735, 19.168], [19.158, 9.864, 19.146], [17.295, 13.631, 20.308], [19.165, 15.49, 17.914], [17.288, 15.494, 19.101], [19.156, 13.626, 19.124], [10.134, 3.363, 14.25], [6.747, 2.248, 14.266], [3.364, 1.132, 14.208], [-0.009, -0.016, 14.186], [9.026, 6.747, 14.252], [5.639, 5.639, 14.274], [2.252, 4.506, 14.237], [7.886, 10.127, 14.231], [4.51, 9.025, 14.208], [1.142, 7.881, 14.188], [7.882, 4.499, 12.783], [4.512, 3.385, 12.777], [1.119, 2.256, 12.768], [8.999, 1.124, 12.772], [6.766, 7.874, 12.775], [3.396, 6.75, 12.771], [-0.001, 5.618, 12.772], [5.637, 11.27, 12.77], [2.256, 10.138, 12.76], [10.133, 8.995, 12.766], [8.446, 2.815, 10.624], [5.069, 1.69, 10.623], [1.688, 0.563, 10.618], [9.573, 10.697, 10.622], [7.324, 6.19, 10.625], [3.945, 5.066, 10.622], [0.562, 3.94, 10.62], [6.197, 9.572, 10.624], [2.819, 8.444, 10.619], [10.702, 7.314, 10.62], [9.573, 5.065, 10.624], [6.197, 3.942, 10.624], [2.817, 2.817, 10.622], [10.698, 1.688, 10.621], [8.448, 8.444, 10.62], [5.074, 7.321, 10.621], [1.692, 6.193, 10.622], [7.321, 0.562, 10.62], [3.945, 10.702, 10.618], [0.562, 9.572, 10.618], [10.138, 3.379, 8.478], [6.759, 2.253, 8.478], [3.379, 1.126, 8.478], [0.0, 0.0, 8.478], [9.012, 6.759, 8.478], [5.632, 5.632, 8.478], [2.253, 4.506, 8.478], [7.885, 10.138, 8.478], [4.506, 9.012, 8.478], [1.126, 7.885, 8.478], [7.885, 4.506, 7.0], [4.506, 3.379, 7.0], [1.126, 2.253, 7.0], [9.012, 1.126, 7.0], [6.759, 7.885, 7.0], [3.379, 6.759, 7.0], [0.0, 5.632, 7.0], [5.632, 11.265, 7.0], [2.253, 10.138, 7.0], [10.138, 9.012, 7.0]]}, "structure_after_dft": {"cell_A": [[11.265, 0.0, 0.0], [0.0, 11.265, 0.0], [0.0, 0.0, 27.36]], "symbols": ["Sn", "Sn", "O", "O", "Sn", "Sn", "O", "O", "Sn", "Sn", "O", "O", "Sn", "Sn", "O", "O", "Sn", "Sn", "O", "O", "Sn", "Sn", "O", "O", "Sn", "Sn", "O", "O", "Sn", "Sn", "O", "O", "Sn", "Sn", "O", "O", "Te", "Te", "Te", "Te", "Te", "Te", "Te", "Te", "Te", "Te", "Zr", "Zr", "Zr", "Zr", "Zr", "Zr", "Zr", "Zr", "Zr", "Zr", "Si", "Si", "Si", "Si", "Si", "Si", "Si", "Si", "Si", "Si", "Si", "Si", "Si", "Si", "Si", "Si", "Si", "Si", "Si", "Si", "Zr", "Zr", "Zr", "Zr", "Zr", "Zr", "Zr", "Zr", "Zr", "Zr", "Te", "Te", "Te", "Te", "Te", "Te", "Te", "Te", "Te", "Te"], "positions_A": [[9.756, 6.068, 20.345], [11.602, 8.002, 18.042], [9.762, 8.006, 19.258], [11.608, 6.082, 19.164], [9.756, 9.904, 20.376], [11.696, 11.757, 18.05], [9.768, 11.771, 19.145], [11.646, 9.896, 19.225], [9.754, 13.613, 20.348], [11.658, 15.47, 18.003], [9.765, 15.437, 19.144], [11.693, 13.61, 19.241], [13.498, 6.097, 20.362], [15.383, 7.949, 18.02], [13.473, 7.967, 19.187], [15.397, 6.12, 19.228], [13.53, 9.833, 20.392], [15.416, 11.691, 18.029], [13.582, 11.721, 19.246], [15.403, 9.789, 19.212], [13.576, 13.634, 20.369], [15.402, 15.517, 17.982], [13.536, 15.51, 19.175], [15.415, 13.632, 19.121], [17.315, 6.101, 20.331], [19.185, 7.999, 17.996], [17.318, 7.963, 19.145], [19.199, 6.089, 19.122], [17.292, 9.826, 20.363], [19.139, 11.746, 17.999], [17.255, 11.713, 19.221], [19.163, 9.883, 19.179], [17.265, 13.636, 20.335], [19.16, 15.479, 17.956], [17.284, 15.521, 19.138], [19.115, 13.612, 19.168], [10.134, 3.368, 14.231], [6.749, 2.252, 14.246], [3.364, 1.138, 14.199], [-0.009, -0.012, 14.179], [9.026, 6.751, 14.232], [5.637, 5.642, 14.249], [2.252, 4.511, 14.22], [7.886, 10.131, 14.215], [4.512, 9.029, 14.201], [1.143, 7.884, 14.185], [7.883, 4.504, 12.773], [4.508, 3.387, 12.767], [1.119, 2.259, 12.757], [9.002, 1.127, 12.762], [6.764, 7.882, 12.765], [3.391, 6.757, 12.76], [0.0, 5.626, 12.761], [5.634, 11.273, 12.76], [2.256, 10.142, 12.751], [10.135, 9.002, 12.755], [8.446, 2.817, 10.607], [5.068, 1.694, 10.606], [1.688, 0.566, 10.601], [9.573, 10.7, 10.604], [7.324, 6.193, 10.608], [3.944, 5.07, 10.605], [0.562, 3.943, 10.602], [6.197, 9.575, 10.606], [2.819, 8.448, 10.602], [10.703, 7.318, 10.603], [9.573, 5.067, 10.608], [6.196, 3.944, 10.608], [2.816, 2.818, 10.606], [10.697, 1.689, 10.604], [8.448, 8.446, 10.603], [5.073, 7.323, 10.605], [1.692, 6.195, 10.605], [7.32, 0.564, 10.603], [3.944, 10.704, 10.601], [0.563, 9.574, 10.601], [10.138, 3.379, 8.447], [6.759, 2.253, 8.447], [3.379, 1.126, 8.447], [0.0, 0.0, 8.447], [9.012, 6.759, 8.447], [5.632, 5.632, 8.447], [2.253, 4.506, 8.447], [7.885, 10.138, 8.447], [4.506, 9.012, 8.447], [1.126, 7.885, 8.447], [7.885, 4.506, 6.993], [4.506, 3.379, 6.993], [1.126, 2.253, 6.993], [9.012, 1.126, 6.993], [6.759, 7.885, 6.993], [3.379, 6.759, 6.993], [0.0, 5.632, 6.993], [5.632, 11.265, 6.993], [2.253, 10.138, 6.993], [10.138, 9.012, 6.993]]}}], "notes_on_the_results": {"notes": ["the two cells' spacings differ by over 0.5 Å, so they are bound in unlike ways, and their mean is neither one's"]}, "run_times": ["starting structure from the learned potential PET-MAD, 2 runs (10 to 96 atoms): 23 to 42 s each on 16 vCPUs (AMD EPYC).", "r²SCAN+rVV10 relaxation in our DFT code (10 atoms): 34 s on 16 vCPUs (AMD EPYC).", "r²SCAN+rVV10 single point in our DFT code (10 atoms): 20 s on 16 vCPUs (AMD EPYC).", "r²SCAN+rVV10 single points on the whole and its two parts in our DFT code (10 atoms): 92 s on 16 vCPUs (Intel Xeon).", "r²SCAN+rVV10 relaxation in our DFT code (96 atoms): 175 s on 60 vCPUs (AMD EPYC).", "r²SCAN+rVV10 single point in our DFT code (96 atoms): 131 s on 60 vCPUs (AMD EPYC).", "r²SCAN+rVV10 single points on the whole and its two parts in our DFT code (96 atoms): 75 s on 60 vCPUs (AMD EPYC)."]}